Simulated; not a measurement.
{"formula": "InTaO3", "space_group": "C2/m", "property": "barrier to an ion's migration", "of": {"ion": "O", "charge": -2, "mechanism": "vacancy", "path": "the easiest"}, "method": {"name": "a search for hops in the learned potential PET-MAD, which gave no path to be calculated in r²SCAN", "program": "UPET 0.3.1 and ASE 3.30", "known_error": "For doubly charged ions in crystals without moments we have compared only four barriers with measurements, which plain r²SCAN missed by 0.1 to 0.3 eV, three of them too low."}, "notes": ["Within one search, any second potential only recalculates the energies, with no atom moved, and its figures aren't given here.", "The values leave out spin–orbit coupling.", "The remaining notes are on the crystal's structure and ground state.", "The gap of an oxide of Zn, Cd, In or tetravalent Sn in r²SCAN is often half the real one."], "caution": "Some of these results are doubtful; see the notes after them.", "structure": {"cell": {"a": 9.548, "b": 8.367, "c": 8.643, "beta": 100.04}, "sites": [["In", "4g", 0, 0.2198, 0], ["In", "4i", 0.2623, 0, 0.7555], ["Ta", "4h", 0, 0.2975, 0.5], ["Ta", "4i", 0.233, 0, 0.3143], ["O", "4i", 0.125, 0, 0.1135], ["O", "4i", 0.3793, 0, 0.5507], ["O", "8j", 0.1166, 0.1585, 0.41], ["O", "8j", 0.132, 0.3294, 0.7024]], "relaxed_in": "r²SCAN", "starting_structure": "a calculated one from the Open Quantum Materials Database"}, "values": {"barrier_eV": null}, "ground_state": {"method": "r²SCAN", "program": "dft", "energy_above_hull_meV_per_atom": 79, "magnetic_order": "none"}, "notes_on_the_results": {"notes": ["No barrier is given, since in the learned potential PET-MAD the atoms round the vacancy rearrange too far for it to be followed from site to site, which can be a sign that the crystal itself is unstable. That rests on structures that the potential relaxed and DFT didn't."]}, "run_times": {"this_property": ["The learned potential PET-MAD, relaxations and nudged elastic bands for a vacancy's hops, unfinished (59 atoms): 2.0 min on 16 vCPUs (AMD EPYC)."]}}